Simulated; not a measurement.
{"formula": "Sr2Ni3F10", "space_group": "C2/m", "property": "refractive index and optical absorption", "method": {"name": "r²SCAN+U by independent particles, moved to HSE06's gap, without excitons, local fields, phonons or spin–orbit coupling", "program": "dft", "known_error": "We have no test on magnets, and in our tests on 54 other crystals with direct gaps over 1.2 eV, it missed the refractive index measured below the gap by 3% on average."}, "notes": ["In a magnet one shift for all transitions is crude, and those within an ion's own shell, which colour many such crystals, are missing.", "The onsets share the error of HSE06's gap. In our tests on 44 magnetic insulators of 3d metals, HSE06 missed the measured gap, mostly an edge of absorption, by 0.7 eV on average, and was usually too wide.", "The remaining notes are on the crystal's structure and ground state.", "In our tests on five chlorides and bromides, the gap in r²SCAN with a U was up to 1.5 eV too narrow. We have tested no fluoride, whose gap may be several eV too narrow.", "r²SCAN+U can choose the wrong magnetic order, or give one to a crystal that really has none."], "values": {"refractive_index_at_long_wavelengths": 1.54, "electronic_permittivity": 2.38, "refractive_index_at_589_nm": 1.55, "birefringence_at_long_wavelengths": 0.006, "birefringence_at_589_nm": 0.006, "abbe_number": 77, "onset_of_direct_absorption_at_1_per_μm_eV": 6.3, "onset_above_band_gap_eV": 0.03, "onset_of_direct_absorption_at_10_per_μm_eV": 6.62, "direct_absorption_at_589_nm_per_μm": 0, "efficiency_of_an_ideal_solar_cell_0.5_μm_thick_by_direct_absorption_percent": 0.0}, "structure": {"cell": {"a": 18.056, "b": 5.846, "c": 7.513, "beta": 110.76}, "sites": [["Sr", "4i", 0.1144, 0, 0.7136], ["Sr", "4i", 0.2209, 0, 0.3226], ["Ni", "4g", 0, 0.2418, 0], ["Ni", "4i", 0.3219, 0, 0.9733], ["Ni", "4i", 0.4252, 0, 0.5397], ["F", "4e", 0.25, 0.25, 0], ["F", "4h", 0, 0.2611, 0.5], ["F", "4i", 0.0104, 0, 0.1926], ["F", "4i", 0.2588, 0, 0.7031], ["F", "4i", 0.3656, 0, 0.256], ["F", "4i", 0.4844, 0, 0.8159], ["F", "8j", 0.1154, 0.2291, 0.0431], ["F", "8j", 0.1514, 0.2547, 0.4729]], "relaxed_in": "r²SCAN+U (U = 2.4 eV on Ni)", "starting_structure": "a calculated one from the Alexandria database"}, "ground_state": {"method": "r²SCAN+U", "program": "dft", "energy_above_hull_meV_per_atom": 31, "magnetic_order": "antiferromagnetic"}, "notes_on_the_results": {"notes": ["Every transition is moved up by 1.15 eV, which makes the least direct gap 6.27 eV, as in HSE06. That is also its band gap.", "The transition across r²SCAN+U's least direct gap is forbidden or nearly so: its Kane energy 2|p|²/m is under 0.01 eV. The first transition at that point whose mean Kane energy is 1 eV or more lies 2.42 eV higher.", "Some polarisation reaches 1 per μm at 6.29 eV, and at 6.45 eV all of them do, a spread of 0.17 eV. The first polarisation lies along b and the last along a, 90° apart.", "Up to 13 eV, the mean ε₂, smoothed by 0.1 eV, has a peak of 0.48 at 7.2 eV."]}, "run_times": {"this_property": ["HSE06 single point with band energies (60 atoms, 9 k-points, bands at 3 k-points, spin-polarised): 1.9 min on 32 vCPUs (Intel Xeon).", "r²SCAN+U single point with independent-particle optics (60 atoms, 64 k-points, 553 bands, k·p interpolation between the k-points, spin-polarised): 3.4 min on 16 vCPUs (AMD EPYC).", "r²SCAN+U single point with independent-particle optics (60 atoms, 64 k-points, 1 k-point for the optics, 206 empty bands, spin-polarised): 7.8 min on 16 vCPUs (Intel Xeon).", "Together these used 4.0 vCPU-hours."]}}